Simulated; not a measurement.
{"formula": "LiAg2PS4", "space_group": "I-42m", "property": "point defect", "of": {"defect": "S vacancy"}, "method": {"name": "r²SCAN supercell at one k-point, searched from several starting structures in PBEsol, corrected for its size, and set against HSE06's band edges", "program": "VASP 6.6.1, with our DFT code for the band edges and the permittivity, and pydefect 0.10.1 for the correction", "known_error": "Seven anion vacancies' levels were 0.6 eV from measured ones on average; formation energies were 0.5 eV off for Schottky and Frenkel pairs, nearly all in halides, and a like calculation of neutral oxygen vacancies was 0.8 eV off."}, "notes": ["Charges from +2 to 0 were calculated, in a supercell of 48 atoms whose images lie 10.4 Å apart. There, at one mean-value k-point, away from Γ, VASP relaxed seven defect structures with PBEsol, and then, with r²SCAN, the best at each charge that the defect held. A relaxation stops, often at its first step in the second functional, once it is predicted to gain under 4 meV more in the first or 8 meV in the second, and that gain is counted. One that runs out of steps may have up to 50 meV left. The size correction (after Kumagai and Oba) uses a static permittivity of 8.2 to 8.6 by axis.", "The remaining notes are on the crystal's structure and ground state.", "r²SCAN puts Cu's and Ag's filled d levels too high, so such a compound's gap is typically 0.6 to 1.1 eV too narrow, and can close."], "caution": "Some of these results are doubtful; see the notes after them.", "structure": {"cell": {"a": 5.605, "c": 10.832}, "sites": [["Li", "2a", 0, 0, 0], ["Ag", "4d", 0, 0.5, 0.25], ["P", "2b", 0, 0, 0.5], ["S", "8i", 0.2147, 0.2147, 0.393]], "relaxed_in": "r²SCAN", "starting_structure": "a calculated one from the Open Quantum Materials Database"}, "values": {"host_band_gap_eV": 2.76, "stable_charges": null, "transition_levels": [{"charges": "+2/+1", "above_valence_band_eV": 0.29, "below_conduction_band_eV": 2.48}, {"charges": "+1/0", "above_valence_band_eV": 0.57, "below_conduction_band_eV": 2.19}], "formation_energy_with_fermi_level_at_valence_band_top_eV": {"+2": 0.54, "+1": 0.82, "0": 1.39}, "formation_energy_with_fermi_level_in_mid_gap_eV": 1.39, "growth_for_these_energies": {"favours_the_defect": "most", "chemical_potentials_from_elements_at_0_K_eV": {"S": -0.29}, "in_equilibrium_with": ["the phases into which the crystal would decompose, in its place", "solid Ag₃PS₄ from the Materials Project", "solid Li₂AgPS₄ (structure by analogy)", "solid Ag₇PS₆ from the Materials Project", "solid Li₄P₂S₆"]}, "opposite_growth": {"chemical_potentials_from_elements_at_0_K_eV": {"S": 0.0}, "in_equilibrium_with": ["the phases into which the crystal would decompose, in its place", "elemental S"], "adds_to_formation_energy_eV": 0.29}, "unpaired_electrons": {"+2": 0, "+1": 1, "0": 0}, "capture_of_a_carrier": {"charge_before": 1, "captures": "electron", "zero_phonon_line_eV": 2.19, "relaxation_energy_eV": 0.66, "mean_phonon_energy_meV": 41, "huang_rhys_factor": 16.1, "classical_barrier_to_nonradiative_capture_eV": 0.88, "emission_peak_if_radiative_eV": 1.53, "emission_width_at_300_K_eV": 0.48}}, "ground_state": {"method": "r²SCAN", "program": "our DFT code", "energy_above_hull_meV_per_atom": 22, "magnetic_order": "none"}, "notes_on_the_results": {"notes": ["Aligned by the mean electrostatic potential, HSE06's valence-band top lies 0.50 eV below r²SCAN's, and its conduction-band bottom 0.26 eV above r²SCAN's, whose gap is 2.01 eV with the supercell's settings. Unless it is said below, a deep level stays put while those edges move, so its depth changes by that edge's shift.", "At a charge of +2, its nearest P (at first 2.06 Å away) moves about 0.65 Å outwards. At a charge of +1, with one unpaired electron and 69% of the atoms' spin on one P and three S, its nearest P (at first 2.06 Å away) moves about 0.15 Å outwards. At a charge of 0, its nearest P (at first 2.06 Å away) moves about 0.2 Å inwards.", "These energies put the crystal 22 meV per atom above its competing phases of other formulas, which is within the functional's error, so it is taken as level with them, which narrows the chemical potentials' range or fixes them.", "At a charge of +1 the defect can capture an electron from the conduction-band bottom, which frees 2.19 eV. The atoms then move, by 4.6 amu^½ Å in mass-weighted distance, and give 0.66 eV to phonons, so the emission peaks at 1.53 eV. Of that relaxation, 0.11 eV is the correction for the cell's size, mostly for the ions' polarisation beyond it. The motion and its forces are only those within the cell. By the forces that set off that motion, the phonons' mean energy is 41 meV, and so the Huang–Rhys factor is 16. That makes the band 0.39 eV wide at half its height in the cold, and 0.48 eV at 300 K. The two states' parabolas cross 0.88 eV up, which is the classical barrier to capture without light. Any error in HSE06's gap passes into these energies. Stiff modes rule the phonons' mean energy, so the Huang–Rhys factor is a lower bound. In our tests in GaN, this method's emission peaks were 0.15 to 0.9 eV too low.", "No run was made at a negative charge, since the search stops where PBEsol shows no level of the defect's own for more electrons, so such a state isn't ruled out. That near the valence-band top, and at so high a charge, (+2/+1) may not lie in the gap at all, given the error of the correction for the cell's size.", "A separate search, for the crystal's doping limits, found this defect lower, with a formation energy at the valence-band top of 3.52 eV at a charge of −1 and 6.05 eV at −2. So which charges are stable isn't settled, nor is any level or energy that this undercuts.", "These numbers aren't settled, and are only for information. The charges that came out stable are +2, +1 and 0.", "The level (+2/+1) lies inside r²SCAN's own valence band, and would leave the gap if it moved with that edge to HSE06's. HSE06 often makes so wide a gap too narrow, by a few tenths of an eV or, in the widest, by over 2 eV, so levels may lie further from one edge or both than is given, and one just inside the true gap may be missed. The edges' error also passes into the formation energies of charged states, and of those with a shallow or localised carrier."]}, "run_times": {"this_property": ["Our DFT code, r²SCAN single point (8 atoms, 75 k-points): 4 s on 4 vCPUs (AMD EPYC).", "Our DFT code, HSE06 single point with band energies (8 atoms, 75 k-points, bands at 3 k-points): 31 s on 16 vCPUs (AMD EPYC).", "Our DFT code, r²SCAN single point with band energies (8 atoms, 5×5×5 k-mesh, bands at 4 k-points): 5 s on 4 vCPUs (AMD EPYC).", "Our DFT code, r²SCAN DFPT Γ-point phonons, permittivity and Born charges with their ground state (8 atoms, 5×5×5 k-mesh, further k-points of its own for the field's response): 17 s on 16 vCPUs (AMD EPYC).", "pydefect, finite-size charge corrections, 7 runs: 2 to 3 s each on 4 vCPUs (AMD EPYC), summing to 18 s.", "Its runs, timed or not, include those on the perfect crystal, and any on an element, but not those behind its hull of competing phases."]}}